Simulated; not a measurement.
{"formula": "LaCu4GeP2", "space_group": "P4/nmm", "property": "optical response and colour of a metal", "method": {"name": "r²SCAN", "program": "dft", "known_error": "In our tests on 21 metals, its reflectance near 633 nm missed the measured one by 4 percentage points in the median, but by 19 to 28 in copper, TiN and AuAl₂, and in an earlier test by 38 in VN."}, "notes": ["The spectrum is that of independent particles, without local fields or spin–orbit coupling. The free electrons' damping isn't calculated, but taken as 0.1 eV. The transitions between bands are smeared by 0.1 eV, and their lifetimes, which would smooth peaks and dips, are left out.", "A reflectance is a flat surface's at normal incidence, and the colour is that of its mirror reflection in daylight. They and ε are means over polarisations. The film is free-standing and has that mean ε, and the sunlight is AM1.5G. The sphere is far smaller than the wavelength, and a value for a range is a mean over photon energy. The dip is the lowest clear local minimum from 390 to 750 nm, and its place is only rough.", "r²SCAN puts the filled d bands of Cu too high, so any transitions from them begin too low, in a true metal by some tenths of an eV. r²SCAN misplaces the f levels of La, so the transitions from or to them are unreliable.", "The lowest plasmon is taken as the first energy at which ε₁ rises through zero with an ε₂ under 2, or under 5 if that zero is sharp. The strongest peak of energy loss can lie far higher. Over 8 eV ε₁ often grazes zero, so the plasmon can be many eV wide, and another zero could have counted. Its energy hasn't been tested against measurement."], "values": {"unscreened_plasma_energy_of_free_electrons_eV": 4.42, "least_unscreened_plasma_energy_over_polarisations_eV": 4.17, "polarisation_of_plasmon_and_onset": "none, as they are those of the mean ε", "lowest_plasmon_eV": 15.51, "interband_onset_eV": null, "reflectance_percent": {"450 nm": 54, "550 nm": 50, "633 nm": 47, "650 nm": 46}, "permittivity_at_633_nm": {"ε1": 5.7, "ε2": 18}, "dip_in_reflectance": {"wavelength_nm": 740, "reflectance_percent": 42}, "interband_ε2": {"0.5 eV": 44, "0.75 eV": 18, "1 eV": 21, "1.25 eV": 19, "1.5 eV": 15, "2 eV": 18, "3 eV": 12, "5 eV": 7.9}, "colour_CIELAB": {"L*": 76, "a*": -3, "b*": -4, "C*": 5}, "sunlight_absorbed_by_an_opaque_piece_percent": 45, "daylight_through_a_10_nm_film_percent": 23, "width_of_hyperbolic_range_eV": 0.0, "absorption_of_a_small_sphere_in_water_um2_per_um3": {"400 to 700 nm": 15, "700 to 1350 nm": 7.8}, "mean_interband_ε2_from_800_to_2500_nm": 21}, "structure": {"origin_choice": 2, "cell": {"a": 5.781, "c": 7.553}, "sites": [["La", "2c", 0.25, 0.25, 0.0118], ["Cu", "8j", 0.014, 0.014, 0.6792], ["Ge", "2c", 0.25, 0.25, 0.4794], ["P", "4f", 0.75, 0.25, 0.1544]], "relaxed_in": "r²SCAN", "starting_structure": "a calculated one, made by putting other elements into a structure from the Materials Project or the Crystallography Open Database and relaxing it with the learned potential PET-OMat"}, "ground_state": {"method": "r²SCAN", "program": "dft", "energy_above_hull_meV_per_atom": 57, "magnetic_order": "none"}, "notes_on_the_results": {"notes": ["The free electrons' plasma energy is 4.42 eV (4.5 across c and 4.2 along c). The mean ε₁ first rises through zero at 1.44 eV, but with an ε₂ of 16 that is too damped to count as a plasmon. The lowest zero that is sharp, or has little loss, is the plasmon at 15.51 eV.", "Up to 8 eV, the mean ε₂ of the transitions between bands has local peaks of 21 at 2.4 eV and 9.1 at 6.0 eV. It is already over 1 at 0.3 eV, the lowest energy that is looked at, so no onset is given. A clear window, in which it stays under 1 just above the plasmon, is looked for only where the plasmon lies under 5 eV.", "At 633 nm, by axis, ε is 6.7 + 14i across c and 3.8 + 25i along c. Depending on the polarisation, it reflects 43% across c and 55% along c, a contrast of 13 points by the unrounded values.", "Between 0.5 and 5 eV, a small sphere of it in water absorbs with its most prominent peak at 1.47 eV, where its cross-section for each volume is 12 μm² per μm³ and ε is −1.1 + 9.7i for the polarisation that absorbs most. By 5 eV that cross-section has risen further, to 52. The sphere's plasmon needs ε₁ near −3.5 and a small ε₂.", "From 0.86 eV to 1.50 eV, ε₁ is negative for one polarisation and positive for another, and that is the widest of several such stretches. But to count as hyperbolic it has to be larger in size than ε₂ in both, and no such range is 0.05 eV wide. Within that stretch it comes nearest at 0.95 eV, where ε is −14 + 24i across c and 11 + 18i along c."]}, "run_times": {"this_property": ["r²SCAN single point with independent-particle optics (16 atoms, 256 k-points, 212 bands, k·p interpolation between the k-points): 3.7 min on 4 vCPUs (Intel Xeon)."]}}